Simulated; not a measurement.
{"formula": "Ti2Co6C", "space_group": "Fm-3m", "property": "optical response and colour of a metal", "method": {"name": "r²SCAN", "program": "dft", "known_error": "In our tests on 21 metals, its reflectance near 633 nm missed the measured one by 4 percentage points in the median, but by 19 to 28 in copper, TiN and AuAl₂, and in an earlier test by 38 in VN."}, "notes": ["The spectrum is that of independent particles, without local fields or spin–orbit coupling. The free electrons' damping isn't calculated, but taken as 0.1 eV. The transitions between bands are smeared by 0.1 eV, and their lifetimes, which would smooth peaks and dips, are left out.", "A reflectance is a flat surface's at normal incidence, and the colour is that of its mirror reflection in daylight. They and ε are means over polarisations. The film is free-standing and has that mean ε, and the sunlight is AM1.5G. The sphere is far smaller than the wavelength, and a value for a range is a mean over photon energy.", "These are the figures of the magnetic order that is given, and can change much with that order. The plasma energy and colour can be far off if the moments are false.", "The lowest plasmon is taken as the first energy at which ε₁ rises through zero with an ε₂ under 2, or under 5 if that zero is sharp. The strongest peak of energy loss can lie far higher. Over 8 eV ε₁ often grazes zero, so the plasmon can be many eV wide, and another zero could have counted. Its energy hasn't been tested against measurement.", "The remaining notes are on the crystal's structure and ground state.", "r²SCAN puts the magnetic metals Cr, Fe and Co too low in energy beside many of their compounds, so one that has been made can seem unstable, most of all where that element is among its competing phases.", "r²SCAN can give a metal moments that are too large, or that the real one lacks, and can choose the wrong order."], "structure": {"cell": {"a": 7.241}, "sites": [["Ti", "8c", 0.25, 0.25, 0.25], ["Co", "24e", 0.2566, 0, 0], ["C", "4a", 0, 0, 0]], "relaxed_in": "r²SCAN", "starting_structure": "a calculated one, made by putting other elements into a structure from the Materials Project or the Crystallography Open Database and relaxing it with the learned potential PET-OMat"}, "values": {"unscreened_plasma_energy_of_free_electrons_eV": 2.22, "lowest_plasmon_eV": 10.66, "interband_onset_eV": null, "reflectance_percent": {"450 nm": 68, "550 nm": 65, "633 nm": 63, "650 nm": 62}, "permittivity_at_633_nm": {"ε1": 16, "ε2": 46}, "interband_ε2": {"0.5 eV": 32, "0.75 eV": 25, "1 eV": 34, "1.25 eV": 36, "1.5 eV": 38, "2 eV": 46, "3 eV": 21, "5 eV": 10}, "colour_CIELAB": {"L*": 84, "a*": -1, "b*": -2, "C*": 3}, "sunlight_absorbed_by_an_opaque_piece_percent": 39, "daylight_through_a_10_nm_film_percent": 8, "absorption_of_a_small_sphere_in_water_um2_per_um3": {"400 to 700 nm": 7.4, "700 to 1350 nm": 2.2}, "mean_interband_ε2_from_800_to_2500_nm": 32}, "ground_state": {"method": "r²SCAN", "program": "dft", "energy_above_hull_meV_per_atom": 106, "magnetic_order": "ferrimagnetic"}, "notes_on_the_results": {"notes": ["The mean ε₁ first rises through zero at 0.27 eV, but with an ε₂ of 59 that is too damped to count as a plasmon. The lowest zero that is sharp, or has little loss, is the plasmon at 10.66 eV.", "Up to 8 eV, the mean ε₂ of the transitions between bands has a local peak of 46 at 2.2 eV. It is already over 1 at 0.3 eV, the lowest energy that is looked at, so no onset is given. A clear window, in which it stays under 1 just above the plasmon, is looked for only where the plasmon lies under 5 eV.", "The absorption of a small sphere of it in water has no strong, clear peak between 0.5 and 5 eV, but rises to 50 μm² per μm³ by 5 eV. The sphere's plasmon needs ε₁ near −3.5 and a small ε₂."]}, "run_times": {"this_property": ["r²SCAN single point with independent-particle optics (9 atoms, 1,024 k-points, 140 bands, k·p interpolation between the k-points, spin-polarised): 1.9 min on 4 vCPUs (AMD EPYC)."]}}